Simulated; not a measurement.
{"formula": "KClF6", "space_group": "R-3", "property": "relaxed structure and formation energy", "method": {"name": "r²SCAN", "program": "dft", "known_error": "On oxides and halides in our tests, it missed measured formation enthalpies by 0.07 eV per atom and volumes by 1% on average. Its competing phases and elements may have used any of our builds. Put on one zero, their energies agreed within 0.13 meV per atom in nine of ten, but about one magnetic run in fifty ended in another state."}, "notes": ["A learned potential took the relaxation's first steps, and DFT finished it. No distortion of lower symmetry was looked for, except any that an order of spins or orbitals brings, so the crystal may be unstable against one.", "The hull is built from a list of measured and predicted phases of these elements, in the same method. Most of those were relaxed by a learned potential and then loosely by DFT, which in a few left the potential's cell as it was.", "The formation energy is relative to bcc K, Cl₂ molecules and F₂ molecules.", "Our list of phases has no other structure of this formula, so none was compared.", "The gap of a halide in r²SCAN is typically 25 to 35% too narrow, by our tests."], "values": {"formation_energy_eV_per_atom": -1.269, "energy_above_hull_meV_per_atom": 0, "cohesive_energy_eV_per_atom": 2.2, "band_gap_eV": 3.57, "gap_is_direct": false, "least_direct_gap_eV": 3.6, "density_g_per_cm3": 2.79, "volume_Å3_per_atom": 14.03, "magnetic_order": "none", "dimensions_of_bonding": 3, "is_polar": false, "nearest_neighbours_Å": {"Cl–F": 1.8, "K–F": 2.88}, "neighbours": {"K": "12 F (6 at 2.88 and 6 at 2.89 Å) [KF₁₂ cuboctahedron]", "Cl": "6 F at 1.80 Å", "F": "1 Cl at 1.80 Å and 2 K at 2.88 and 2.89 Å"}, "lowest_mixture_of_other_formulas": [{"formula": "ClF5", "space_group": "Cmc2_1", "share_of_atoms": 0.5, "formation_energy_eV_per_atom": -0.665, "structure_is_from": "the Materials Project"}, {"formula": "KF2", "space_group": "I4/mmm", "share_of_atoms": 0.25, "formation_energy_eV_per_atom": -2.048, "structure_is_from": "our own calculations"}, {"formula": "KClF4", "space_group": "I4/mcm", "share_of_atoms": 0.25, "formation_energy_eV_per_atom": -1.546, "structure_is_by_analogy": true}], "energy_above_that_mixture_meV_per_atom": -38}, "structure": {"cell": {"a": 7.396, "c": 7.11}, "sites": [["K", "3a", 0, 0, 0], ["Cl", "3b", 0, 0, 0.5], ["F", "18f", 0.0651, 0.2205, 0.6488]], "relaxed_in": "r²SCAN", "before_relaxation": {"source": "a calculated one from the Alexandria database", "space_group": "R-3", "cell": {"a": 7.601, "c": 7.255}, "sites": [["K", "3a", 0, 0, 0], ["Cl", "3b", 0, 0, 0.5], ["F", "18f", 0.0803, 0.22, 0.6474]]}}, "notes_on_the_results": {"notes": ["The relaxed crystal is itself among the listed phases, one from Alexandria.", "No moments survive from a start with parallel spins.", "The band gap is indirect, from a point near k = (0, 0, 0.83) to the zone-boundary point k = (0.5, 0, 0.5). The least direct gap lies at a point near k = (0, 0.06, 0.78). Here k is in the reciprocal axes of the conventional cell."]}, "run_times": {"relaxation_and_ground_state": ["The learned potential PET-MAD, first guess at the structure, which DFT may not use (8 atoms): 20 s on 4 vCPUs (Intel Xeon).", "r²SCAN single point, 2 runs (8 atoms): 5 s (100 k-points, spin-polarised) and 5 s (325 k-points) on 4 vCPUs (AMD EPYC).", "r²SCAN relaxation (8 atoms, 100 k-points, 6 steps): 5 s on 4 vCPUs (AMD EPYC).", "r²SCAN single point with band energies, 3 runs (8 atoms, 100 k-points): from 5 s (bands at 37 k-points) to 6 s (bands at 110 k-points) on 4 vCPUs (AMD EPYC), summing to 16 s.", "Together these used 3.4 vCPU-minutes."]}}